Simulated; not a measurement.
{"formula": "CuMgAuO4", "space_group": "Imma", "property": "dielectric response", "method": {"name": "r²SCAN perturbation theory, at 0 K", "program": "dft", "known_error": "In our tests against measurements, in r²SCAN, electronic permittivities over 5, in transition metals' compounds, were typically 16% too high (12 crystals), and static ones under 20 in those compounds were 13% off (10, mostly measured at room temperature)."}, "notes": ["Our six compounds of Cu had electronic permittivities 15 to 38% too high.", "The indices and the reflectance, at normal incidence, hold well below the gap and above the vibrations, and the polarisability is by Clausius and Mossotti's relation. A single permittivity is a mean over directions, and the single index and the reflectance follow from the mean electronic permittivity. The principal indices are listed lowest first, and the birefringence is their spread.", "Tensors have x along a and y in the plane of a and b, and a Born tensor is that of the atom at its site's listed position, with a row for each direction of the field. An element's sites are numbered in the structure's order.", "The listed frequencies are harmonic, at Γ and transverse, with each degenerate set given once. Stability away from Γ wasn't calculated.", "The values leave out spin–orbit coupling.", "The remaining notes are on the crystal's structure and ground state.", "r²SCAN binds monovalent Cu in oxides too weakly against divalent Cu and the metal, by about 0.1 eV for each Cu atom in our test against measurement. So it makes Cu₂O unstable against CuO and Cu, though the real one is stable.", "r²SCAN puts Cu's and Ag's filled d levels too high, so such a compound's gap is typically 0.8 to 1.5 eV too narrow, and can close."], "caution": "Some of these results are doubtful; see the notes after them.", "structure": {"cell": {"a": 5.453, "b": 5.789, "c": 11.821}, "sites": [["Cu", "4c", 0.25, 0.25, 0.25], ["Mg", "4e", 0, 0.25, 0.6434], ["Au", "4a", 0, 0, 0], ["O", "8h", 0, 0.0401, 0.2646], ["O", "8i", 0.2376, 0.25, 0.9671]], "relaxed_in": "r²SCAN", "starting_structure": "a calculated one from the Alexandria database"}, "values": {"static_permittivity": 8.17, "electronic_permittivity": 5.66, "ionic_permittivity": 2.5, "refractive_index": 2.38, "principal_refractive_indices": [1.939, 2.52, 2.623], "birefringence": 0.684, "reflectance_below_the_gap": 0.167, "electronic_polarisability_Å3_per_formula_unit": 13.6, "static_permittivity_tensor": [[10.0, 0, 0], [0, 9.38, 0], [0, 0, 5.12]], "electronic_permittivity_tensor": [[6.88, 0, 0], [0, 6.35, 0], [0, 0, 3.76]], "born_charges_e": [{"site": "Cu", "mean": 1.98, "tensor": [[4.15, 0, -0.57], [0, 1.01, 0], [-0.22, 0, 0.78]]}, {"site": "Mg", "mean": 2.26, "tensor": [[2.22, 0, 0], [0, 2.45, 0], [0, 0, 2.12]]}, {"site": "Au", "mean": 2.15, "tensor": [[1.55, 0, 0], [0, 4.18, -0.99], [0, -0.56, 0.72]]}, {"site": "O1", "mean": -1.54, "tensor": [[-2.4, 0, 0], [0, -1.33, 0.35], [0, 0.17, -0.91]]}, {"site": "O2", "mean": -1.65, "tensor": [[-1.56, 0, 0.58], [0, -2.49, 0], [0.4, 0, -0.9]]}], "infrared_active_frequencies_cm-1": [56, 62, 109, 117, 175, 232, 235, 240, 297, 341, 353, 366, 372, 402, 584, 595, 667, 699, 709, 742], "permittivity_that_each_adds": [0.17, 0.16, 0.01, 0.0, 0.03, 0.01, 0.07, 0.12, 0.05, 0.0, 0.26, 0.2, 0.05, 0.07, 0.5, 0.52, 0.02, 0.08, 0.14, 0.03], "other_optical_frequencies_cm-1": [69, 145, 146, 173, 214, 266, 279, 321, 382, 476, 550, 556, 557, 567, 588, 601, 667, 668, 736], "highest_polar_longitudinal_frequency_cm-1": 753}, "ground_state": {"method": "r²SCAN", "program": "dft", "energy_above_hull_meV_per_atom": 93, "magnetic_order": "none"}, "notes_on_the_results": {"notes": ["The k-mesh may be coarse for the vibrations. It wasn't refined further, since a small error in their forces would change the static permittivity by under 4%.", "The least direct gap is only 0.57 eV in r²SCAN, whose gaps are usually too narrow, so the electronic permittivity and the figures that grow with it may be too large. In our tests r²SCAN's ε∞ was 7% above measurement in GaAs, but 29% in Cu₂O, whose band edge has d states.", "Of the 2.50 that the ions add to the mean permittivity, 0.52 comes from the vibration at 595 cm⁻¹ (kinetic energy 68% O and 32% Cu), 0.50 from that at 584 cm⁻¹ (86% O and 13% Au) and 0.26 from that at 353 cm⁻¹ (42% O, 31% Mg and 19% Cu). The lowest vibration that adds 0.1 or more is at 56 cm⁻¹ (50% Cu, 26% O and 23% Au), and adds 0.17. The polar vibrations' mean frequency, weighted by what each adds and taken over inverse squares, is 151 cm⁻¹.", "The lowest optical vibration's kinetic energy is 50% Cu, 26% O and 23% Au, and the highest one's 93% O.", "With so narrow a gap the electronic permittivity can be far off.", "The structure's symmetry forbids piezoelectricity."]}, "run_times": {"this_property": ["r²SCAN DFPT Γ-point phonons, permittivity and Born charges with their ground state (14 atoms, 200 k-points, further k-points of its own for the field's response): 46 s on 16 vCPUs (AMD EPYC)."]}}